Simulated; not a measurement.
{"formula": "C9H10CeNO12", "space_group": "P-1", "property": "orbital make-up of the electronic states", "method": {"name": "r²SCAN+rVV10, with Löwdin's projections of the states", "program": "our DFT code", "known_error": "In our tests on 61 crystals, our DFT code and VASP agreed within 0.05 eV on a centre and 1 point on a share nine times in ten, but another choice of orbitals often changes a share by 10 to 60% of itself, and typically moves a centre by 0.1 eV, or by 0.3 for an early metal's d and 0.7 for a metal's p."}, "notes": ["Our DFT code projects the states on free atoms' orbitals, made orthogonal by Löwdin's method, and our own script averages over energy, so counts and shares are approximate.", "A shell's centre is the mean energy of the middle 80% of its filled states, over all its element's atoms, and its marks are the means around their 10% and 90% points. Its count includes its share of the bonds, so a formally empty shell has one too.", "Energies are from the valence-band top, and states are counted down to −12 eV. A shell may have gaps between its marks, so its centre is a mean and needn't be a level. Weight in a distant band can pull a mark far out, and the centre too.", "The shares of the highest filled and the lowest empty state are means over any states that are degenerate with them. Those within 0.3 eV can differ, since a flatter band nearby can outweigh that state.", "The rest of the states lies in shells that aren't named, such as most elements' outer s, or in no orbital, as between the atoms. Most metals' empty p shells aren't projected on, so their neighbours' counts and shares take in part of that weight.", "The d shell of Ce is wide enough to take in part of the neighbours' states, so its weight in the filled states can be too high.", "These states are calculated without spin–orbit coupling, which would split Ce 4f.", "The remaining notes are on the crystal's structure and ground state.", "r²SCAN leaves the 4f electron of trivalent Ce at the Fermi level, which can make an insulator a metal. A partly filled 4f shell has several states in r²SCAN, and a calculation can end in one that is up to 0.1 eV per atom above the lowest.", "Beside the open 4f shell of trivalent Ce, Eu or Yb, the gap in r²SCAN+rVV10 usually opens at the 4f levels, and was 4 to 8 times too narrow in our tests on five oxides.", "r²SCAN+rVV10 can choose the wrong magnetic order, or give one to a crystal that really has none."], "caution": "Some of these results are doubtful; see the notes after them.", "values": {"filled_shells": {"N 2p": {"electrons_per_atom": 3.2, "centre_eV": -6.24, "lower_mark_eV": -10.3, "upper_mark_eV": -3.7}, "H 1s": {"electrons_per_atom": 0.4, "centre_eV": -9.18, "lower_mark_eV": -10.8, "upper_mark_eV": -6.6}, "Ce 5d": {"electrons_per_atom": 1.1, "centre_eV": -6.46, "lower_mark_eV": -9.7, "upper_mark_eV": -3.8}, "Ce 4f": {"electrons_per_atom": 1.1, "centre_eV": -0.3, "lower_mark_eV": -4.4, "upper_mark_eV": 0.0}, "C 2p": {"electrons_per_atom": 1.9, "centre_eV": -7.41, "lower_mark_eV": -10.4, "upper_mark_eV": -3.7}, "O 2p": {"electrons_per_atom": 4.7, "centre_eV": -6.01, "lower_mark_eV": -9.8, "upper_mark_eV": -3.4}}, "shares_within_0.3_eV_of_the_valence_band_top_percent": {"Ce 4f": 95, "C 2p": 2, "O 2p": 1, "N 2p": 1}, "shares_within_0.3_eV_of_the_conduction_band_bottom_percent": {"C 2p": 62, "O 2p": 15, "N 2p": 13, "Ce 4f": 5, "Ce 5d": 1, "the rest": 3}, "shares_of_the_highest_filled_state_percent": {"Ce 4f": 95, "C 2p": 2, "O 2p": 1}, "shares_of_the_lowest_empty_state_percent": {"C 2p": 62, "N 2p": 16, "O 2p": 15, "Ce 4f": 2, "Ce 5d": 1, "H 1s": 1, "the rest": 3}}, "structure": {"cell": {"a": 8.209, "b": 8.991, "c": 9.442, "alpha": 97.27, "beta": 115.79, "gamma": 93.74}, "sites": [["N", "2i", 0.2249, 0.0817, 0.4724], ["H", "2i", 0.0826, 0.7347, 0.0549], ["H", "2i", 0.0972, 0.3195, 0.9414], ["H", "2i", 0.1166, 0.509, 0.6775], ["H", "2i", 0.2298, 0.6004, 0.8518], ["H", "2i", 0.3219, 0.7618, 0.7186], ["H", "2i", 0.3192, 0.0705, 0.0754], ["H", "2i", 0.3928, 0.7161, 0.0996], ["H", "2i", 0.4026, 0.4772, 0.1499], ["H", "2i", 0.4849, 0.498, 0.3306], ["H", "2i", 0.458, 0.3425, 0.9427], ["Ce", "2i", 0.1705, 0.3043, 0.3058], ["C", "2i", 0.1723, 0.2537, 0.6598], ["C", "2i", 0.2162, 0.101, 0.6109], ["C", "2i", 0.2242, 0.9943, 0.8524], ["C", "2i", 0.2507, 0.9873, 0.7045], ["C", "2i", 0.271, 0.9535, 0.421], ["C", "2i", 0.2868, 0.9492, 0.2686], ["C", "2i", 0.2964, 0.8528, 0.6503], ["C", "2i", 0.308, 0.8342, 0.5066], ["C", "2i", 0.3519, 0.684, 0.4511], ["O", "2i", 0.0426, 0.3125, 0.0143], ["O", "2i", 0.0925, 0.9161, 0.8474], ["O", "2i", 0.1238, 0.6011, 0.7494], ["O", "2i", 0.1763, 0.2816, 0.7937], ["O", "2i", 0.1407, 0.3442, 0.5609], ["O", "2i", 0.2213, 0.5794, 0.3913], ["O", "2i", 0.2858, 0.075, 0.2198], ["O", "2i", 0.3026, 0.8262, 0.2021], ["O", "2i", 0.35, 0.0768, 0.9812], ["O", "2i", 0.4188, 0.6293, 0.0426], ["O", "2i", 0.4214, 0.4192, 0.2357], ["O", "2i", 0.4866, 0.3302, 0.5242]], "relaxed_in": "r²SCAN+rVV10", "starting_structure": "a measured one from the Crystallography Open Database"}, "ground_state": {"method": "r²SCAN+rVV10", "program": "our DFT code", "energy_above_hull_meV_per_atom": 106, "magnetic_order": "antiferromagnetic", "kind_of_order_is_decided_in_this_method": false}, "notes_on_the_results": {"notes": ["What a shell has below the lowest energy that is counted, as in the 2s bands of N, O and F, is left out, so its count can be short. That limit may run through a band here, so the marks and centres of N 2p, H 1s and C 2p may depend on it.", "The remaining notes are on the crystal's structure and ground state.", "The crystal's relaxation moved far from the starting structure.", "The magnetic order is undecided, since the lowest states are too close to rank with confidence."]}, "run_times": {"this_property": ["Our DFT code, r²SCAN+rVV10 single point with density of states, with its SCF unconverged (66 atoms, 4×4×4 k-mesh, 392-point k-mesh for the density of states, spin-polarised): 19 min on 16 vCPUs (AMD EPYC).", "Our DFT code, r²SCAN+rVV10 single point with density of states (66 atoms, 4×4×4 k-mesh, 392-point k-mesh for the density of states, spin-polarised): 20 min on 32 vCPUs (AMD EPYC).", "Together these used 16 vCPU-hours."]}}